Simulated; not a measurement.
{"formula": "Rh2Ga3", "space_group": "P-3m1", "property": "relaxed structure and formation energy", "method": {"name": "r²SCAN", "program": "dft", "known_error": "On alloys and other crystals with few anions or none in our tests, it missed measured formation enthalpies by 0.05 eV per atom and volumes by 1.5% on average. Its competing phases and elements may have used any of our builds. Put on one zero, their energies agreed within 0.13 meV per atom in nine of ten, but about one magnetic run in fifty ended in another state."}, "notes": ["A learned potential took the relaxation's first steps, and DFT finished it. No distortion of lower symmetry was looked for, except any that an order of spins or orbitals brings, so the crystal may be unstable against one.", "The hull is built from a list of measured and predicted phases of these elements, in the same method. Most of those were relaxed by a learned potential and then loosely by DFT, which in a few left the potential's cell as it was.", "In our tests the cohesive energies of 22 transition metals missed by 0.4 eV per atom on average, and a compound carries its elements' errors in proportion.", "The states at the Fermi level are averaged over about 0.1 eV.", "A label such as Ga1 counts that element's sites, in the structure's order.", "The formation energy is relative to fcc Rh and α-Ga.", "Our list of phases has no other structure of this formula, so none was compared."], "values": {"formation_energy_eV_per_atom": -0.579, "energy_above_hull_meV_per_atom": 73, "cohesive_energy_eV_per_atom": 4.46, "band_gap_eV": 0.0, "states_at_fermi_level_per_eV_per_atom": 0.57, "unenhanced_sommerfeld_coefficient_mJ_per_K2_per_mol_of_atoms": 1.35, "density_g_per_cm3": 8.93, "volume_Å3_per_atom": 15.42, "magnetic_order": "none", "dimensions_of_bonding": 3, "is_polar": false, "nearest_neighbours_Å": {"Rh–Ga": 2.5}, "neighbours": {"Rh": "8 Ga at 2.50 to 2.64 Å and 3 Rh at 2.87 Å", "Ga1": "6 Rh at 2.53 Å and 6 Ga at 3.03 Å", "Ga2": "5 Rh (1 at 2.50, 3 at 2.63 and 1 at 2.64 Å) and 6 Ga (3 at 2.80 and 3 at 3.03 Å)"}, "lowest_mixture_of_other_formulas": [{"formula": "Rh3Ga5", "space_group": "P-1", "share_of_atoms": 0.8, "formation_energy_eV_per_atom": -0.633, "structure_is_from": "the Materials Project"}, {"formula": "RhGa", "space_group": "Pm-3m", "share_of_atoms": 0.2, "formation_energy_eV_per_atom": -0.727, "structure_is_from": "the Materials Project"}], "energy_above_that_mixture_meV_per_atom": 73}, "structure": {"cell": {"a": 4.163, "c": 5.137}, "sites": [["Rh", "2d", "1/3", "2/3", 0.1535], ["Ga", "1a", 0, 0, 0], ["Ga", "2d", "1/3", "2/3", 0.6396]], "relaxed_in": "r²SCAN", "before_relaxation": {"source": "a calculated one from the Alexandria database", "space_group": "P-3m1", "cell": {"a": 4.205, "c": 5.203}, "sites": [["Rh", "2d", "1/3", "2/3", 0.1545], ["Ga", "1a", 0, 0, 0], ["Ga", "2d", "1/3", "2/3", 0.6393]]}}, "notes_on_the_results": {"notes": ["No lower state came from starting with parallel or opposed spins."]}, "run_times": {"relaxation_and_ground_state": ["The learned potential PET-MAD, first guess at the structure, which DFT may not use (5 atoms): 13 s on 4 vCPUs (AMD EPYC).", "r²SCAN single point, 11 runs: from 4 s (5 atoms, 576 k-points, light settings) to 10 s (10 atoms, 243 k-points, spin-polarised, light settings) on 4 vCPUs (AMD EPYC), summing to 74 s.", "r²SCAN single point, 2 runs (10 atoms, 288 k-points, spin-polarised, light settings): 7 to 9 s each on 16 vCPUs (AMD EPYC).", "r²SCAN relaxation (5 atoms, 525 k-points, 5 steps): 8 s on 4 vCPUs (AMD EPYC).", "r²SCAN single point with band energies (5 atoms, 800 k-points, bands at 330 k-points): 14 s on 4 vCPUs (AMD EPYC).", "Together these used 12 vCPU-minutes."]}}